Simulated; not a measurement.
{"formula": "InAsS4", "space_group": "I-4", "property": "point defect", "of": {"defect": "Si on As's site"}, "method": {"name": "HSE06 supercell at one k-point, with the atoms held where r²SCAN+rVV10 left them after a search in PBEsol, and corrected for its size", "program": "VASP 6.6.1, with our DFT code for the band gap and the permittivities, and pydefect 0.10.1 for the correction", "known_error": "Only two deep acceptors' levels were checked, which were 0.06 and 0.13 eV deeper than measured; it binds localised holes less deeply than our study in r²SCAN, by up to 2 eV in the widest gaps."}, "notes": ["Charges from +3 to −1 were calculated, in a supercell of 48 atoms whose images lie 11.4 Å apart. There, at one mean-value k-point, away from Γ, VASP relaxed 18 defect structures with PBEsol, and then, with r²SCAN+rVV10, the best at each charge that the defect held. A relaxation stops, often at its first step in the second functional, once it is predicted to gain under 4 meV more in the first or 8 meV in the second, and that gain is counted. One that runs out of steps may have up to 50 meV left. The size correction (after Kumagai and Oba) uses a static permittivity of 8.3 to 10.5 by axis.", "This Si has no valence electron left to give once the defect's charge is −1, so at +1 the further holes are on the host's atoms. Only the nearest neighbours are listed, so longer bonds may be left out.", "The remaining notes are on the crystal's structure and ground state.", "The gap in r²SCAN+rVV10 is typically 20 to 30% too narrow, by our tests."], "caution": "Some of these results are doubtful; see the notes after them.", "values": {"host_band_gap_eV": 2.94, "stable_charges": [1, -1], "transition_levels": [{"charges": "+1/-1", "above_valence_band_eV": 0.73, "below_conduction_band_eV": 2.2}]}, "structure": {"cell": {"a": 5.703, "c": 9.33}, "sites": [["In", "2a", 0, 0, 0], ["As", "2c", 0, 0.5, 0.25], ["S", "8g", 0.2063, 0.2518, 0.3744]], "relaxed_in": "r²SCAN+rVV10", "starting_structure": "a calculated one from the Alexandria database"}, "ground_state": {"method": "r²SCAN+rVV10", "program": "our DFT code", "energy_above_hull_meV_per_atom": 84, "magnetic_order": "none"}, "notes_on_the_results": {"notes": ["VASP then ran HSE06 on four of the defect's structures and on the perfect cell, with the atoms held. Those are the states that were stable in r²SCAN or might become so, and the hybrid hasn't tested any other charge. The valence-band top is the perfect cell's highest level, moved by r²SCAN's step from its k-point to the true top, and the gap of 2.9 eV is HSE06's by our DFT code.", "As the Fermi level rises through the gap, the defect's charge goes from +1 to −1. (+1/−1) lies 0.73 eV above the valence-band top and 2.20 eV below the conduction-band bottom. It takes more than one electron at once (negative U), and there the charge 0 lies 0.11 eV higher.", "Counting from the valence-band top, the study from r²SCAN+rVV10's energies, in the same gap, has (+1/0) unsettled at 0.39 eV; (0/−1) at 0.89 eV. That study's energy at a charge of 0 isn't plain r²SCAN's, whose self-interaction tends to spread a carrier. The trapped hole's energy is taken from its orbital, as calculated in the same structure without that carrier.", "At a charge of −1, it has 4 S at 2.11 Å, where As had 4 S at 2.18 Å. At a charge of +1, it has 4 S at 2.05 to 2.25 Å, where As had 4 S at 2.18 Å, and lies 0.3 Å off the site, and one In atom has moved 1.3 Å away from the defect's site, and two S have formed a bond of 2.13 Å.", "With self-interaction taken out, the study in r²SCAN traps a hole 0.89 eV from the valence-band top, at a charge of 0. Methods can differ by half an eV or more on such a carrier, even on one structure.", "At a charge of −1 at least one starting structure didn't settle, or rearranged the whole cell, and is left out.", "HSE06 often makes so wide a gap too narrow, by a few tenths of an eV or, in the widest, by over 2 eV, so levels may lie further from one edge or both than is given, and one just inside the true gap may be missed."]}, "run_times": {"this_property": ["Our DFT code, r²SCAN single point, 2 runs (6 atoms): 6 s (4×4×4 k-mesh) and 8 s (245 k-points) on 4 vCPUs.", "Our DFT code, r²SCAN single point with band energies, 2 runs (6 atoms, 4×4×4 k-mesh): 6 s (bands at 18 k-points) and 12 s (bands at 81 k-points) on 4 vCPUs (Intel Xeon 6975P-C).", "Our DFT code, HSE06 single point with band energies (6 atoms, 4×4×4 k-mesh, bands at 2 k-points): 19 s on 16 vCPUs (AMD EPYC).", "Our DFT code, r²SCAN single point with band energies (6 atoms, 5×5×5 k-mesh, bands at 4 k-points): 7 s on 4 vCPUs (AMD EPYC).", "Our DFT code, r²SCAN DFPT Γ-point phonons, permittivity and Born charges with their ground state (6 atoms, 5×5×5 k-mesh, further k-points of its own for the field's response): 26 s on 4 vCPUs (Intel Xeon 6975P-C).", "pydefect, finite-size charge corrections, 25 runs: 2 to 4 s each on 4 vCPUs, summing to 69 s.", "Its runs, timed or not, include those on the perfect crystal, and the semilocal search for the defect's structures."]}}